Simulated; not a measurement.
{"formula": "Sr3Mn2WO9", "space_group": "P-3m1", "property": "magnetic moments under pressure", "method": {"name": "r²SCAN+U (U = 1.7 eV on Mn and 3 eV on W), from cells of slightly less and more volume with the shape and atoms relaxed, at 0 K", "program": "dft", "known_error": "In our tests of r²SCAN on three strongly magnetic metals, the net moment's fall with pressure was within 12% of the measured one in two of them, but three times too small in YFe₂, and in 29 crystals whose d ln m/d ln V was 1 or more, another meta-GGA found no magnetic order in half, and typically differed by a factor of two in the rest."}, "notes": ["The values leave out spin–orbit coupling.", "The remaining notes are on the crystal's structure and ground state.", "r²SCAN+U can choose the wrong magnetic order, or give one to a crystal that really has none."], "caution": "The crystal's structure or ground state is in some doubt; see the notes after the results.", "values": {"log_moment_slope_with_log_volume": 0.29, "hydrostatic_bulk_modulus_GPa": 158}, "structure": {"cell": {"a": 5.564, "c": 6.859}, "sites": [["Sr", "1a", 0, 0, 0], ["Sr", "2d", "1/3", "2/3", 0.3132], ["Mn", "2d", "1/3", "2/3", 0.8415], ["W", "1b", 0, 0, 0.5], ["O", "3e", 0.5, 0, 0], ["O", "6i", 0.162, 0.838, 0.6608]], "relaxed_in": "r²SCAN+U (U = 1.7 eV on Mn and 3 eV on W)", "starting_structure": "a calculated one from the Alexandria database"}, "ground_state": {"method": "r²SCAN+U", "program": "dft", "energy_above_hull_meV_per_atom": 0, "magnetic_order": "ferromagnetic", "kind_of_order_is_decided_in_this_method": false}, "notes_on_the_results": {"notes": ["With 2% less and more volume (steps of 0.02 in ln V), and the shape and atoms relaxed, in the same magnetic order, the pressure changes by +3.32 and −3.01 GPa, which is a bulk modulus of 158 GPa. Each 1% of volume changes a by 0.34% and c by 0.32%.", "The integral of the spin density's size, which is 0.58 μB per atom, changes by −0.57% when squeezed and by +0.60% when stretched, so d ln m/d ln V is 0.29. The net moment doesn't change.", "The remaining notes are on the crystal's structure and ground state.", "The Mn ions lie on a symmetry axis and, by a rough count from the net moment, may have their d level partly filled, and no run started from a Jahn–Teller distortion that alternates from ion to ion. So r²SCAN+U could have missed a gap that needs such a distortion, or an order of the orbitals or charges.", "The crystal comes out as a metal with its U, which suits insulators: a U favours moments, and an order of charges or orbitals that would open a gap can be missed."]}, "run_times": {"this_property": ["r²SCAN+U relaxation in a fixed cell, 5 runs (15 atoms, 525 k-points, spin-polarised): from 23 s (2 steps) to 46 s (6 steps) on 16 vCPUs (AMD EPYC), summing to 2.7 min."]}}